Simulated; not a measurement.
{"formula": "BaCa2Ti2O7", "space_group": "I4/mmm", "property": "band gap under pressure", "method": {"name": "r²SCAN, from cells of slightly less and more volume with the shape and atoms relaxed, at 0 K", "program": "dft", "known_error": "In our tests of r²SCAN on nine mostly stiff crystals without moments, the gap's dE/d ln V was on average 1.0 eV from the measured one and its dE/dP 7 meV per GPa, though a soft crystal's error per GPa can be many times that."}, "notes": ["The remaining notes are on the crystal's structure and ground state.", "The gap in r²SCAN is typically 20 to 30% too narrow, by our tests."], "values": {"gap_slope_with_pressure_meV_per_GPa": 12.8, "gap_slope_with_log_volume_eV": -2.05, "least_direct_gap_slope_with_log_volume_eV": -1.74, "hydrostatic_bulk_modulus_GPa": 160}, "structure": {"cell": {"a": 3.914, "c": 19.777}, "sites": [["Ba", "2a", 0, 0, 0], ["Ca", "4e", 0, 0, 0.1855], ["Ti", "4e", 0, 0, 0.3945], ["O", "2b", 0, 0, 0.5], ["O", "4e", 0, 0, 0.2989], ["O", "8g", 0, 0.5, 0.1052]], "relaxed_in": "r²SCAN", "starting_structure": "a calculated one, made by putting other elements into a structure from the Materials Project or the Crystallography Open Database and relaxing it with the learned potential PET-OMat"}, "ground_state": {"method": "r²SCAN", "program": "dft", "energy_above_hull_meV_per_atom": 26, "band_gap_eV": 2.16, "magnetic_order": "none"}, "notes_on_the_results": {"notes": ["With 2% less and more volume (steps of 0.02 in ln V), and the shape and atoms relaxed, the pressure changes by +3.35 and −3.06 GPa, which is a bulk modulus of 160 GPa. Each 1% of volume changes a by 0.34% and c by 0.32%.", "The r²SCAN gap changes by +40 meV when squeezed and by −42 meV when stretched, so dE/d ln V is −2.05 eV and dE/dP is 12.8 meV per GPa.", "The least direct gap changes by +33 meV when squeezed and by −36 meV when stretched, so its dE/d ln V is −1.74 eV and its dE/dP is 10.9 meV per GPa."]}, "run_times": {"this_property": ["r²SCAN relaxation in a fixed cell, 5 runs (12 atoms, 256 k-points): from 5 s (5 steps) to 13 s (3 steps) on 16 vCPUs, summing to 44 s.", "r²SCAN single point with band energies, 3 runs (12 atoms, bands at 29 k-points): from 7 s (72 k-points) to 7 s (64 k-points) on 4 vCPUs (AMD EPYC), summing to 21 s.", "Together these used 13 vCPU-minutes."]}}